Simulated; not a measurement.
{"formula": "AgMgInF6", "space_group": "P4_2nm", "property": "doping limits", "method": {"name": "r²SCAN supercells of the charged native defects, at one k-point, corrected for their size, and set against HSE06's band edges", "program": "VASP 6.6.1, with our DFT code for the band edges and the permittivity, and pydefect 0.10.1 for the correction", "known_error": "Where two crystals' limits differed by 0.75 eV or more, the one with the lower value had reached the higher measured carrier density in 26 of 26 p-type pairs, mostly against three oxides, and 36 of 47 n-type ones, and in wide gaps the limits can be too hopeful by 0.7 eV or more."}, "notes": ["The limits are from vacancies of Ag, Mg, In and F; the vacancy of a whole InF₆ ion; interstitial Ag, Mg, In and F; the antisites F on Ag, F on Mg, F on In, Ag on F, Mg on F, Mg on Ag, In on F, In on Ag, In on Mg, Ag on Mg, Ag on In and Mg on In. Net charges are in brackets, with any spin. With its electrons paired, each is taken at its usual charges, or, if it has none, at growing charges of both signs, up to one that is too great for it, and beyond 4 only as far as its ions' full charges lead. Unpaired electrons are tried where one of those states has a level for them. A listed state needn't be the defect's stable one anywhere in the gap, and at a high charge may include carriers that the host traps beside it. No molecular ion was calculated as an interstitial. The supercell has 72 atoms, and its images lie 10.1 Å apart. There, at one mean-value k-point, away from Γ, VASP relaxed 149 defect structures with PBEsol, and then, with r²SCAN, each defect's best at each charge that it held. A relaxation stops, often at its first step in the second functional, once it is predicted to gain under 4 meV more in the first or 8 meV in the second, and that gain is counted. One that runs out of steps may have up to 50 meV left. The size correction (after Kumagai and Oba) uses a static permittivity of 5.4 to 6.4 by axis.", "A limit is the Fermi level at which the first of these native defects costs nothing, and says nothing of whether a dopant dissolves or is shallow. The growth may be as rich in F as the element is at 0 K, and isn't limited by the hot gas.", "The remaining notes are on the crystal's structure and ground state.", "r²SCAN puts Cu's and Ag's filled d levels too high, so such a compound's gap is typically 1 to 2 eV too narrow, and can close."], "structure": {"cell": {"a": 5.036, "c": 9.84}, "sites": [["Ag", "2a", 0, 0, 0], ["Mg", "2a", 0, 0, 0.3309], ["In", "2a", 0, 0, 0.6697], ["F", "4c", 0.1721, 0.1721, 0.4954], ["F", "4c", 0.2102, 0.2102, 0.1954], ["F", "4c", 0.2222, 0.2222, 0.8083]], "relaxed_in": "r²SCAN", "starting_structure": "a calculated one from the Alexandria database"}, "values": {"host_band_gap_eV": 3.61, "p_type_limit_above_valence_band_eV": null, "n_type_limit_below_conduction_band_eV": null, "growth_for_these_limits": "the best for each doping", "are_only_lower_bounds": true}, "ground_state": {"method": "r²SCAN", "program": "our DFT code", "energy_above_hull_meV_per_atom": 39, "magnetic_order": "none"}, "notes_on_the_results": {"notes": ["Aligned by the mean electrostatic potential, HSE06's valence-band top lies 1.09 eV below r²SCAN's, and its conduction-band bottom 0.49 eV above r²SCAN's, whose gap is 2.03 eV with the supercell's settings. HSE06 can make a gap this wide too narrow, and both limits too hopeful. In our tests the limits were up to 0.7 eV too hopeful in main-group oxides and nitrides, and the gaps fell shortest in salts, while those of titanates and a tantalate were about right. The chemical potentials are bounded by the crystal's competing phases, calculated in our DFT code with r²SCAN at 0 K. Any lower form of its own formula is ignored. These energies put the crystal 39 meV per atom above its competing phases of other formulas, so it is taken as level with them, which narrows the chemical potentials' range or fixes them.", "p-type limit: not settled, since a calculation gave no energy for interstitial F (+), which might pin first. The structures that did settle put it at −0.02 eV or more, counted from the valence-band top into the gap. Only with the Fermi level at that value would Mg on Ag (+) cost nothing. This is with chemical potentials, counted from the elements at 0 K, of −0.87 eV for Ag, −8.39 eV for Mg, −6.54 eV for In and −1.56 eV for F, in equilibrium with solid InF₃ from the Materials Project, solid MgF₂ from the Materials Project, solid Ag₂InF₅ from Alexandria and solid AgF₂ from the Materials Project.", "In that growth, with the Fermi level at the valence-band top, the formation energies, in the order in which the donors would pin it, are 0.02 eV for Mg on Ag (+), 0.10 eV for In on Mg (+), 0.71 eV for In on Ag (2+), 0.60 eV for interstitial Ag (+), 1.71 eV for Ag on F (2+), 0.87 eV for the F vacancy (+), 1.79 eV for interstitial Mg (2+), 3.50 eV for interstitial In (3+), 3.66 eV for Mg on F (3+), 4.04 eV for the InF₆ vacancy (3+), 4.70 eV for interstitial In (2+, spin 1/2), 4.76 eV for Mg on F (2+, spin 1/2), 2.91 eV for In on Ag (+, spin 1/2), 5.86 eV for In on F (2+), 3.22 eV for Ag on F (+, spin 1/2), 5.45 eV for interstitial In (+), 5.99 eV for Mg on F (+) and 7.70 eV for In on F (+, spin 1/2). For F on Mg (+) and F on In (+) there is only a rough estimate from PBEsol, by which each would pin the Fermi level later. Mg on Ag (+) has 6 F at 2.05 to 2.10 Å, where Ag had 6 F at 2.34 to 2.46 Å.", "n-type limit: not settled, since a calculation gave no energy for Ag on In (2−), which might pin first. The structures that did settle put it at 1.62 eV or more, counted from the conduction-band bottom into the gap. With the Fermi level at that value, the Ag vacancy (−) costs nothing. This is with chemical potentials, counted from the elements at 0 K, of −0.12 eV for Ag, −6.88 eV for Mg, −4.28 eV for In and −2.31 eV for F, in equilibrium with solid InF₃ from the Materials Project, solid MgF₂ from the Materials Project, solid Ag₂InF₅ from Alexandria and solid Ag₂F from the Materials Project. The limit depends on how stable solid Ag₂InF₅ really is, for which only a predicted structure was used.", "In that growth, with the Fermi level at the conduction-band bottom, the formation energies, in the order in which the acceptors would pin it, are −1.62 eV for the Ag vacancy (−), −1.45 eV for Mg on In (−), −1.32 eV for interstitial F (−), −2.60 eV for F on Ag (2−), −0.89 eV for Ag on Mg (−), −2.36 eV for F on Mg (3−), −2.13 eV for the In vacancy (3−), −1.38 eV for the Mg vacancy (2−), −1.35 eV for the In vacancy (2−, spin 1/2), −1.24 eV for F on Mg (2−, spin 1/2), −1.55 eV for F on In (3−, spin 1/2), 0.36 eV for F on In (2−), 0.27 eV for the Mg vacancy (−, spin 1/2), 1.90 eV for Ag on F (2−), 3.99 eV for Ag on F (4−), 1.10 eV for the F vacancy (−), 2.08 eV for In on Mg (−) and 2.83 eV for Ag on F (−, spin 1/2). Where a defect costs more at a greater charge, by these energies it never takes that charge with the Fermi level in the gap. For F on Mg (−), a lower form of F on In (2−), F on In (4−), a lower form of Ag on F (4−), Mg on F (−), Mg on F (3−), In on F (2−) and In on F (4−) there is only a rough estimate from PBEsol, by which each would pin the Fermi level later. Around the Ag vacancy (−), its 6 nearest F (at first 2.34 to 2.46 Å away) move by under 0.05 Å on average.", "F on Ag (2+), F on In (2+), In on F (4+) and In on F (3+) are left out, since each doesn't hold that charge here, and takes electrons from the valence band or from distant atoms. F on Ag (4−), F on Ag (3−) and Ag on F (3−) are left out, since each doesn't hold that charge here, and gives electrons to the conduction band or to distant atoms. F on Ag (+), F on Mg (3+) and Ag on F (4+) are left out, since each gave no energy, so a limit may in truth lie deeper in the gap. Whether a defect holds a charge was tested only in PBEsol or r²SCAN, so a state that is left out might be held with the Fermi level between r²SCAN's band edge and HSE06's. One of the runs for each of F on Ag (2+), F on Mg (+), F on In (2+), F on In (+), In on F (4+), F on Mg (−) and F on In (2−) gave no usable energy, so a cheaper form may have been missed."]}, "run_times": {"this_property": ["Our DFT code, r²SCAN single point (18 atoms, 75 k-points): 11 s on 4 vCPUs (AMD EPYC).", "Our DFT code, HSE06 single point with band energies (18 atoms, 75 k-points, bands at 1 k-point): 77 s on 16 vCPUs (AMD EPYC).", "Our DFT code, r²SCAN single point with band energies (18 atoms, 64 k-points, bands at 4 k-points): 13 s on 4 vCPUs (AMD EPYC).", "Our DFT code, r²SCAN DFPT Γ-point phonons, permittivity and Born charges with their ground state (18 atoms, 64 k-points, further k-points of its own for the field's response): 54 s on 16 vCPUs (AMD EPYC).", "pydefect, finite-size charge corrections, 162 runs: 2 to 4 s each on 4 vCPUs, summing to 6.5 min.", "Our DFT code, r²SCAN DFPT permittivity and Born charges with their ground state (18 atoms, 64 k-points, further k-points of its own for the field's response): 20 s on 16 vCPUs (AMD EPYC).", "Our DFT code, RPA@r²SCAN dielectric matrix at one q-point with its ground state (18 atoms, 4 k-points, 1,041 empty bands, 150 eV screening cutoff): 46 s on 16 vCPUs (Intel Xeon).", "Our DFT code, DD-RSH-CAM single point (18 atoms, 75 k-points): 1.9 min on 16 vCPUs (Intel Xeon).", "Our DFT code, DD-RSH-CAM's screened stand-in single point with band energies (18 atoms, 75 k-points, bands at 1 k-point): 2.2 min on 16 vCPUs (Intel Xeon).", "Its runs, timed or not, include those on the perfect crystal, and any on an element, but not those behind its hull of competing phases."]}}